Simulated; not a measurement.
{"formula": "MnPd3In2", "space_group": "P4/mmm", "property": "magnetocrystalline anisotropy and orbital moments", "method": {"name": "r²SCAN with spin–orbit coupling, in the projected form, by second variation, summed by tetrahedra", "program": "dft", "known_error": "On 20 ferromagnetic metals in our tests, given their measured structures and orders, it had the measured easy direction for 16 and the anisotropy constant within a factor of two for 10, but another order can reverse its sign. r²SCAN has no unique form for spins that can tilt. On 60 random magnets with small cells, in the DFT code but with smearing, older PAW data and coarser k-meshes, the spin–orbit part in its multicollinear form, which we trust less, differed from the projected form's by a median of 21%, and had the other sign for 6. In the projected form, second variation came within 10% of self-consistent runs for 56 of the 58 of those that had both."}, "notes": ["The anisotropy is for 0 K, and includes the dipolar energy. We haven't tested the orbital moments against measurements.", "An element's sites are numbered as they come in the structure.", "The remaining notes are on the crystal's structure and ground state.", "r²SCAN can give a metal moments that are too large, or that the real one lacks, and can choose the wrong order."], "structure": {"cell": {"a": 3.236, "c": 9.528}, "sites": [["Mn", "1a", 0, 0, 0], ["Pd", "1d", 0.5, 0.5, 0.5], ["Pd", "2h", 0.5, 0.5, 0.1557], ["In", "2g", 0, 0, 0.3256]], "relaxed_in": "r²SCAN", "starting_structure": "a calculated one from the Alexandria database"}, "values": {"anisotropy_constant_MJ_per_m3": -0.22, "anisotropy_energy_meV_per_magnetic_atom": -0.14, "easy_plane_at_right_angles_to": "c", "direction_is_clear_of_the_k_point_error": true, "orbital_moments_μB": {"spins along c": {"Mn": 0.014, "Pd2": 0.009}, "spins along a": {"Mn": 0.01, "Pd2": 0.01}}}, "ground_state": {"method": "r²SCAN", "program": "dft", "energy_above_hull_meV_per_atom": 27, "magnetic_order": "antiferromagnetic"}, "notes_on_the_results": {"notes": ["In the calculated order, spins are parallel out to 9.15 Å, and opposed in all of the Mn–Mn pairs at 9.53 Å and in none at 9.71 Å. The real crystal's pattern can be another.", "Spin–orbit coupling is added to the collinear state by second variation. In r²SCAN the spin moments within atomic spheres are Mn ±4.18, Pd2 ±0.11 μB.", "The spins lie in the plane at right angles to c. Along c they cost 0.140 meV per magnetic atom more, so K = −0.224 MJ/m³, to within about 0.011 from the k-points and how they are summed.", "In meV per magnetic atom, the energy along a less that along c is made of +0.050 from spin–orbit coupling in second variation with smearing, +0.009 from removing the smearing and −0.198 from the dipolar fields between the atoms (without a sample's shape). Half the change in each element's spin–orbit energy is Mn +0.051, Pd −0.020, In +0.019. That splits what two elements cause together equally between them, and would add up to the first part if second order were exact.", "Orbital moments are means over a site's atoms, projected on orthogonalised (Löwdin) atomic orbitals, in second variation, and positive where parallel to the atom's spin.", "The dipolar part is summed over the spin density of the run without spin–orbit coupling. It leaves out each atom's field on itself, taking an atom to be all the points that lie nearest to it. With touching spheres as the atoms, it would be −0.197 meV per magnetic atom, in place of −0.198.", "In its projected form, r²SCAN sees the spin density only along the direction that is being tested, so a tilt of the spins away from that direction has no exchange field.", "The finest k-mesh has 1,568 points. The directions' energies are summed on it by tetrahedra, which have no smearing but converge more slowly with the k-mesh. The density, the spin and orbital moments and the elements' shares have a Gaussian smearing of 0.1 eV. The PAW data and the cutoff, of 528 eV, are the defaults of the DFT code."]}, "run_times": {"this_property": ["r²SCAN single point (12 atoms, 196 k-points, spin-polarised): 31 s on 4 vCPUs (Intel Xeon).", "NumPy and SciPy, dipolar sum over the spin density: 10 s on 4 vCPUs (Intel Xeon).", "r²SCAN single point with force-theorem magnetic anisotropy, continued from the converged state, 2 runs (12 atoms, 196 k-points, spin-polarised): 96 s and 5.5 min (1,568-point k-mesh for the non-self-consistent bands) on 4 vCPUs (Intel Xeon).", "Together these used 31 vCPU-minutes."]}}